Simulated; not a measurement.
{"formula": "BaAg2Au2", "space_group": "I4/mmm", "property": "electric field gradients and quadrupole couplings", "method": {"name": "r²SCAN", "program": "dft", "known_error": "These runs use's own PAW data, which differ from the ground state's."}, "notes": ["The gradients are for atoms at rest. Vzz is the tensor's principal value of largest size. A coupling is the size of eQVzz/h, for the isotope's tabulated quadrupole moment Q (Stone, IAEA, INDC(NDS)-0833, 2021).", "Spin–orbit coupling is left out, which can move the gradients at and beside Au. In our tests it moved some heavy elements' by next to nothing, and Bi's in Bi₂Se₃ by over half."], "caution": "Some of these results are doubtful; see the notes after them.", "structure": {"cell": {"a": 4.421, "c": 12.396}, "sites": [["Ba", "2a", 0, 0, 0], ["Ag", "4d", 0, 0.5, 0.25], ["Au", "4e", 0, 0, 0.39]], "relaxed_in": "r²SCAN", "starting_structure": "a calculated one from the Open Quantum Materials Database"}, "values": {"sites": {"Ba": {"Vzz_1e21_V_per_m2": 3.7, "asymmetry": 0.0, "isotope": "137Ba", "quadrupole_coupling_size_MHz": 21.1, "highest_NQR_line_MHz": 10.6}, "Ag": {"Vzz_1e21_V_per_m2": 4.06, "asymmetry": 0.0}, "Au": {"Vzz_1e21_V_per_m2": -28.4, "asymmetry": 0.0, "Vzz_axis": "along c (towards a neighbouring Au)", "isotope": "197Au", "quadrupole_coupling_size_MHz": 376, "highest_NQR_line_MHz": 188}}}, "ground_state": {"method": "r²SCAN", "program": "dft", "energy_above_hull_meV_per_atom": 70, "magnetic_order": "none"}, "notes_on_the_results": {"notes": ["By Löwdin's projections in the DFT code, Au's d orbitals hold 9.75 electrons, and dxy + dx²−y² − (dxz + dyz)/2 − dz² is +0.01, with z along the axis of Vzz. These counts move charge from anions to cations, so they compare only between sites with like neighbours, and to about 0.03 electron. A positive imbalance makes Vzz more positive, but uneven p orbitals, which aren't counted, often outweigh it.", "The gradient at Au is less sure than the known error says. Those of linear gold(I) were 11 to 38% too small, and those of square-planar gold(III) up to 1.9 mm/s off, most of all where the measured one is near zero.", "At Ba and Ag, a coarser mesh of k-points may change the gradient by up to a quarter, or by 0.04 × 10²¹ V/m² where it is small."]}, "run_times": {"this_property": ["r²SCAN single point with electric field gradients (5 atoms, 4,000 k-points): 1.8 min on 4 vCPUs (Intel Xeon).", "r²SCAN single point with electric field gradients on a coarser k-mesh as a check (5 atoms, 1,600 k-points): 14 s on 4 vCPUs (Intel Xeon).", "r²SCAN single point (5 atoms, 800 k-points): 14 s on 4 vCPUs (AMD EPYC).", "Together these used 9.2 vCPU-minutes."]}}